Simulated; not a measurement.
{"material": "amorphous SiO₂/largely crystalline HfO₂ with an oxide layer of 75% Ca and 25% Nb", "family": "dipole layers between amorphous silica and largely crystalline hafnia", "design": {"dopant": "Nb", "codopant": "Ca", "share": 75}, "added_cations_1e14_per_cm2": {"Ca": 5.44, "Nb": 1.81}, "method": "Learned potentials made this structure. NEP89 quenched the two films, and PET-MAD relaxed them, and then, with every mass set to 25 u, melted the middle of the stack at 5000 K, held it at 3200 K for 4.5 ps, cooled it to 1400 K in 9 ps and then to 100 K, and relaxed it. r²SCAN at 500 eV (PAW, Γ point, dipole correction) then relaxed it for up to 12 steps, towards 0.12 eV/Å. Atoms tagged 0 stayed where the potentials put them, and those tagged 2 moved as one body. The undoped stacks' and crystalline oxides' values were calculated beforehand in the DFT code, with the same PAW files. A threshold shift is the vacuum step of a blank, which is the same stack with a layer of HfO₂, less this stack's.", "check_against_measurements": "This method missed its check: for six elements, differences between mean shifts were 0.32 V off, where 0.25 was allowed and predicting no change gives 0.44. That supports a large change's direction, and not its size. The other quantities are unchecked. No measured shift was compared for Ca. No measured shift was compared for Nb.", "limits": "There is no silicon channel, gate metal or fixed charge, and the layer was put at the interface by hand. The potentials have no explicit long-range electrostatics. PET-MAD's energies favour large dipoles more than r²SCAN's do, so it probably exaggerates differences between layers. The slab's free faces can set its gap. The melt's height is fixed by an assumed volume for each oxide, which the added thickness mostly repeats.", "note": "This is one small glass. Its step scatters from glass to glass by 0.6 to 1.2 V, depending on the layer, so only the mean of many is a prediction. A state's shares are as the DFT code divides it among the atoms, and another division would give other shares.", "zero_of_the_shifts": "The blank only adds HfO₂ to HfO₂, which should shift nothing, yet its vacuum step lies 0.26 ± 0.05 V from that of the stack with no layer, for an unknown cause. So the zero of these shifts is unsure by about that much, and those from the blank were mostly more negative than the measured ones.", "threshold_shift_of_all_cells_V": {"mean": -0.777, "standard_error": 0.077, "cells": 128, "mean_from_the_stack_with_no_layer": -0.513}, "r2SCAN": {"vacuum_step_hafnia_less_silica_eV": -1.753, "slab_gap_eV": 4.131, "highest_filled_state_shares": {"O": 0.94, "Si": 0.01, "Hf": 0.02, "Ca": 0.02, "Nb": 0.0}, "lowest_empty_state_shares": {"O": 0.34, "Si": 0.0, "Hf": 0.15, "Ca": 0.02, "Nb": 0.48}, "threshold_shift_V": 0.093, "largest_force_left_eV_per_angstrom": 0.111, "dopants": {"Ca": {"effective_coordination_number": 4.68, "oxygen_bond_angstrom": 2.359, "share_of_its_oxygens_on_Si": 0.29, "share_of_its_oxygens_on_Hf": 0.53}, "Nb": {"effective_coordination_number": 4.63, "oxygen_bond_angstrom": 1.925, "share_of_its_oxygens_on_Si": 0.18, "share_of_its_oxygens_on_Hf": 0.55}}, "Si_O_Si_bridges": 45, "oxygens_on_one_Si": 6, "O_O_bonds": 0}, "structure_from_the_learned_potentials": {"cell_angstrom": [10.5, 10.5, 29.0], "elements": "O O O O O O Si O O O O Si O Si O O O O O O Si Si O O O Si O O Si Si O O Si O O O Si Si O O O Si O Si O Si O O O O O Si Si Si O O Si Si O Si O Si O Si O O O Si O O O Si O Hf Hf O O Hf O Hf Hf O O Hf O O Hf O O O O O Hf Hf Hf O O O O O O Hf O Hf O O O Hf O Hf O Hf Hf Hf O O Hf O O O O O O Hf O O O O O O O O Hf O O O Hf Hf O O Hf Hf O O Ca O O Nb Ca O O O O Ca O Ca Ca O Nb O O Ca O", "tags": "0111001010010010101010111001010000101100101101000110011100100100110111011222112211222222211111112221222212221112211111212111122211211221212221111111111111111111111", "positions_angstrom": [[5.513, 0.102, 5.621], [9.677, 0.576, 9.878], [0.027, 6.429, 12.334], [6.362, 6.856, 10.236], [1.048, 9.253, 6.385], [4.401, 6.578, 8.509], [4.3, 3.798, 9.721], [0.268, 1.223, 5.58], [7.28, 6.103, 15.055], [9.171, 1.807, 7.566], [7.974, 6.078, 5.452], [5.97, 3.271, 12.033], [6.774, 4.021, 6.43], [9.333, 6.546, 8.194], [8.245, 10.288, 12.01], [2.059, 8.61, 8.698], [9.95, 8.658, 10.982], [5.366, 3.629, 8.512], [9.428, 6.446, 9.801], [2.837, 3.448, 9.072], [5.223, 7.618, 9.424], [8.251, 4.642, 6.23], [3.987, 5.17, 10.611], [8.114, 6.982, 12.053], [6.746, 1.862, 12.221], [6.03, 10.327, 8.635], [4.247, 4.987, 6.467], [6.346, 0.15, 10.188], [10.263, 1.562, 8.719], [2.57, 8.444, 10.207], [8.074, 7.434, 7.639], [4.642, 2.486, 6.213], [9.298, 1.867, 5.946], [9.106, 3.44, 5.508], [0.268, 0.256, 12.327], [2.879, 0.58, 6.12], [6.685, 0.268, 11.81], [1.25, 6.63, 13.405], [4.71, 0.629, 8.094], [7.489, 8.835, 5.525], [6.863, 4.58, 11.524], [4.408, 0.924, 6.504], [2.027, 6.984, 10.642], [1.886, 0.484, 12.056], [7.22, 0.104, 7.582], [2.556, 5.582, 11.268], [5.75, 8.758, 8.398], [9.016, 5.047, 7.62], [2.831, 7.26, 6.564], [2.006, 1.84, 11.135], [2.238, 9.755, 11.042], [1.318, 0.357, 6.5], [1.547, 7.996, 7.291], [1.65, 3.086, 10.163], [1.465, 4.434, 11.006], [0.714, 6.218, 14.864], [7.268, 7.373, 6.206], [4.265, 6.544, 6.887], [5.866, 9.807, 12.787], [5.257, 3.793, 6.899], [1.049, 0.831, 8.037], [6.708, 6.211, 11.687], [5.643, 7.14, 6.245], [7.098, 10.354, 5.97], [4.868, 2.854, 10.9], [4.187, 8.322, 10.456], [0.276, 7.023, 7.574], [9.662, 10.232, 11.255], [2.553, 5.746, 12.877], [0.249, 2.919, 9.397], [8.124, 0.929, 5.308], [9.542, 7.118, 11.268], [2.182, 10.118, 19.98], [0.389, 2.001, 23.261], [0.39, 7.256, 23.26], [5.642, 3.154, 23.683], [0.568, 0.012, 17.895], [5.514, 3.923, 18.067], [9.143, 8.405, 23.684], [9.14, 9.84, 22.156], [0.242, 1.117, 19.666], [9.248, 10.019, 19.983], [2.134, 8.403, 23.686], [7.389, 7.257, 23.264], [7.389, 0.751, 21.675], [3.889, 0.751, 21.673], [2.14, 4.59, 22.163], [5.64, 8.405, 23.692], [9.14, 5.963, 23.633], [1.788, 2.38, 16.627], [8.974, 2.092, 20.161], [5.561, 8.959, 15.823], [5.397, 8.962, 17.723], [2.116, 9.027, 18.162], [7.522, 0.676, 19.513], [8.936, 1.133, 17.785], [7.393, 3.478, 21.868], [3.89, 6.002, 21.678], [0.393, 5.994, 21.68], [7.417, 4.979, 18.028], [0.391, 3.468, 21.87], [3.889, 7.253, 23.264], [5.637, 0.713, 23.63], [2.138, 9.838, 22.154], [5.569, 4.033, 16.108], [0.389, 8.718, 21.861], [2.142, 5.961, 23.634], [5.641, 4.594, 22.158], [3.716, 7.72, 17.902], [3.77, 0.947, 19.609], [5.78, 7.399, 19.206], [5.639, 9.842, 22.16], [9.143, 4.592, 22.162], [7.38, 6.245, 19.593], [2.197, 9.191, 16.142], [9.171, 4.899, 19.967], [2.153, 3.599, 18.424], [5.604, 10.443, 19.982], [2.138, 3.15, 23.691], [10.328, 0.937, 15.096], [3.89, 3.476, 21.874], [0.881, 5.258, 17.81], [6.816, 2.452, 18.706], [3.85, 6.371, 19.529], [2.15, 4.888, 20.055], [9.138, 0.711, 23.628], [3.89, 8.725, 21.875], [0.389, 0.744, 21.676], [8.921, 7.355, 18.999], [7.308, 9.596, 18.144], [7.388, 6.004, 21.68], [4.075, 2.554, 18.407], [9.312, 9.13, 17.818], [9.14, 3.153, 23.688], [5.638, 5.963, 23.632], [9.069, 8.554, 15.952], [7.39, 2.007, 23.257], [0.432, 6.34, 19.41], [7.389, 8.725, 21.873], [2.138, 0.708, 23.626], [3.888, 2.003, 23.259], [8.707, 3.384, 18.579], [3.71, 5.068, 17.968], [0.214, 2.859, 18.576], [4.088, 8.449, 13.404], [5.716, 6.628, 12.887], [5.337, 3.812, 13.415], [5.646, 5.29, 14.673], [2.433, 6.492, 16.33], [2.097, 2.116, 19.867], [1.82, 8.123, 13.407], [4.277, 6.396, 15.088], [2.672, 0.392, 13.441], [9.35, 5.846, 16.064], [9.336, 3.471, 16.517], [7.214, 8.4, 14.39], [0.499, 9.352, 14.682], [3.89, 10.364, 17.886], [10.402, 1.882, 16.588], [2.112, 7.431, 19.771], [5.564, 4.907, 19.973], [3.15, 0.681, 15.649], [0.496, 7.847, 17.894]]}, "structure_after_r2SCAN": {"cell_angstrom": [10.5, 10.5, 29.0], "elements": "O O O O O O Si O O O O Si O Si O O O O O O Si Si O O O Si O O Si Si O O Si O O O Si Si O O O Si O Si O Si O O O O O Si Si Si O O Si Si O Si O Si O Si O O O Si O O O Si O Hf Hf O O Hf O Hf Hf O O Hf O O Hf O O O O O Hf Hf Hf O O O O O O Hf O Hf O O O Hf O Hf O Hf Hf Hf O O Hf O O O O O O Hf O O O O O O O O Hf O O O Hf Hf O O Hf Hf O O Ca O O Nb Ca O O O O Ca O Ca Ca O Nb O O Ca O", "tags": "0111001010010010101010111001010000101100101101000110011100100100110111011222112211222222211111112221222212221112211111212111122211211221212221111111111111111111111", "positions_angstrom": [[5.513, 0.102, 5.621], [9.628, 0.611, 9.871], [0.032, 6.546, 12.327], [6.417, 6.859, 10.122], [1.048, 9.253, 6.385], [4.401, 6.578, 8.509], [4.295, 3.815, 9.726], [0.268, 1.223, 5.58], [7.143, 6.56, 14.936], [9.171, 1.807, 7.566], [7.974, 6.078, 5.452], [5.969, 3.372, 12.043], [6.774, 4.021, 6.43], [9.333, 6.546, 8.194], [8.208, 10.341, 12.041], [2.059, 8.61, 8.698], [9.881, 8.704, 10.938], [5.366, 3.629, 8.512], [9.455, 6.446, 9.795], [2.837, 3.448, 9.072], [5.223, 7.623, 9.406], [8.251, 4.642, 6.23], [3.963, 5.196, 10.602], [8.104, 6.981, 12.002], [6.775, 1.967, 12.207], [6.03, 10.327, 8.635], [4.247, 4.987, 6.467], [6.365, 0.204, 10.172], [10.263, 1.562, 8.719], [2.602, 8.476, 10.201], [8.074, 7.434, 7.639], [4.642, 2.486, 6.213], [9.298, 1.867, 5.946], [9.106, 3.44, 5.508], [0.238, 0.289, 12.276], [2.879, 0.58, 6.12], [6.661, 0.388, 11.786], [1.226, 6.704, 13.425], [4.71, 0.629, 8.094], [7.489, 8.835, 5.525], [6.894, 4.595, 11.417], [4.408, 0.924, 6.504], [2.038, 7.046, 10.679], [1.848, 0.555, 11.973], [7.22, 0.104, 7.582], [2.55, 5.631, 11.284], [5.75, 8.758, 8.398], [9.016, 5.047, 7.62], [2.831, 7.26, 6.564], [1.962, 1.9, 11.087], [2.247, 9.791, 11.038], [1.318, 0.357, 6.5], [1.547, 7.996, 7.291], [1.619, 3.157, 10.127], [1.443, 4.5, 10.975], [0.666, 6.257, 14.859], [7.268, 7.373, 6.206], [4.265, 6.544, 6.887], [5.791, 9.991, 12.776], [5.257, 3.793, 6.899], [1.049, 0.831, 8.037], [6.726, 6.215, 11.57], [5.643, 7.14, 6.245], [7.098, 10.354, 5.97], [4.845, 2.901, 10.937], [4.21, 8.361, 10.425], [0.276, 7.023, 7.574], [9.598, 10.262, 11.231], [2.5, 5.786, 12.892], [0.229, 2.947, 9.361], [8.124, 0.929, 5.308], [9.528, 7.153, 11.243], [2.038, 10.783, 19.85], [0.252, 2.704, 23.119], [0.253, 7.959, 23.117], [5.505, 3.858, 23.54], [0.534, 0.708, 17.728], [5.389, 4.556, 17.922], [9.006, 9.109, 23.542], [9.004, 10.544, 22.013], [0.129, 1.758, 19.52], [9.129, 10.681, 19.839], [1.998, 9.107, 23.543], [7.252, 7.961, 23.122], [7.252, 1.455, 21.532], [3.752, 1.455, 21.53], [2.003, 5.293, 22.02], [5.503, 9.108, 23.55], [9.003, 6.667, 23.49], [1.675, 3.078, 16.53], [8.838, 2.732, 19.971], [5.43, 9.454, 15.731], [5.247, 9.609, 17.619], [1.992, 9.645, 18.045], [7.388, 1.322, 19.35], [8.837, 1.617, 17.593], [7.256, 4.181, 21.726], [3.753, 6.706, 21.535], [0.256, 6.698, 21.538], [7.288, 5.638, 17.877], [0.254, 4.172, 21.728], [3.752, 7.957, 23.122], [5.5, 1.417, 23.487], [2.002, 10.542, 22.012], [5.417, 4.504, 15.993], [0.253, 9.422, 21.719], [2.006, 6.665, 23.492], [5.504, 5.298, 22.016], [3.591, 8.355, 17.786], [3.622, 1.603, 19.464], [5.645, 8.07, 19.087], [5.502, 10.546, 22.018], [9.006, 5.296, 22.019], [7.237, 6.912, 19.447], [2.107, 9.689, 16.002], [9.031, 5.569, 19.836], [2.01, 4.266, 18.3], [5.46, 11.112, 19.826], [2.001, 3.854, 23.548], [10.55, 1.464, 14.999], [3.753, 4.18, 21.731], [0.685, 5.915, 17.729], [6.721, 3.087, 18.519], [3.709, 7.007, 19.39], [2.031, 5.562, 19.924], [9.002, 1.414, 23.486], [3.754, 9.429, 21.733], [0.252, 1.448, 21.534], [8.76, 8.042, 18.894], [7.162, 10.23, 18.0], [7.252, 6.707, 21.538], [3.95, 3.224, 18.339], [9.17, 9.813, 17.657], [9.003, 3.856, 23.545], [5.501, 6.666, 23.49], [8.982, 9.176, 15.796], [7.253, 2.711, 23.115], [0.257, 7.035, 19.286], [7.252, 9.429, 21.731], [2.001, 1.412, 23.484], [3.752, 2.707, 23.116], [8.586, 4.054, 18.445], [3.572, 5.714, 17.814], [0.068, 3.474, 18.406], [3.928, 9.002, 13.72], [5.645, 6.627, 12.674], [5.389, 3.983, 13.411], [5.546, 5.705, 14.496], [2.347, 7.118, 16.155], [1.951, 2.783, 19.729], [1.772, 8.203, 13.581], [4.218, 6.874, 14.928], [2.6, 0.534, 13.381], [9.218, 6.244, 15.906], [9.147, 3.99, 16.378], [7.14, 8.882, 14.38], [0.428, 9.776, 14.517], [3.73, 11.023, 17.725], [10.321, 2.466, 16.46], [1.977, 8.093, 19.63], [5.432, 5.582, 19.836], [2.81, 1.315, 15.534], [0.332, 8.548, 17.805]]}, "run_times": ["melt and quench of 2 cells with the learned potential PET-MAD, 64 runs (163 atoms): 3,437 to 7,328 s each on 4 vCPUs (AMD EPYC).", "r²SCAN relaxation, 128 runs (163 atoms): 124 to 927 s each on 16 vCPUs (AMD EPYC, Intel Xeon).", "HSE06 single point, 4 runs (163 atoms): 582 to 1,084 s each on 16 vCPUs (AMD EPYC, Intel Xeon)."]}